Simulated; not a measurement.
{"formula": "ZnAlF5·2H2O", "space_group": "Imma", "property": "spin–orbit splittings at the band edges", "method": {"name": "r²SCAN with spin–orbit coupling", "program": "dft", "known_error": "In our tests on 11 semiconductors with no atom heavier than tellurium, r²SCAN's split-off energies were typically 5% under the measured ones (in Carrier and Wei, arXiv:cond-mat/0403409), while its gaps are usually too narrow, and its spin splittings have had only one test against measurement (Sakano et al., arXiv:1205.3005)."}, "notes": ["The bands, and so the gap, were made self-consistent with spin–orbit coupling, with no atom moved.", "The crystal has an inversion, which with time reversal keeps every level twofold, so no band's spins are split.", "Coordinates of k are in the reciprocal axes of the conventional cell.", "The remaining notes are on the crystal's structure and ground state.", "The gap in r²SCAN is typically 20 to 30% too narrow, by our tests."], "structure": {"cell": {"a": 7.183, "b": 10.399, "c": 6.44}, "sites": [["Zn", "4a", 0, 0, 0], ["Al", "4c", 0.25, 0.25, 0.25], ["O", "8h", 0, 0.0687, 0.7067], ["H", "16j", 0.1082, 0.0905, 0.6231], ["F", "4e", 0, 0.25, 0.3131], ["F", "16j", 0.2131, 0.1277, 0.0571]], "relaxed_in": "r²SCAN", "starting_structure": "a calculated one from the Materials Project"}, "values": {"r²SCAN_gap_without_the_coupling_eV": 6.13, "r²SCAN_gap_with_the_coupling_eV": 6.13, "valence_top_at": "near k = (0, 0.03, 0.53)", "conduction_bottom_at": "Γ", "valence_spin_splitting_meV": 0, "valence_spin_splitting_coefficient_α_eV_Å": 0, "conduction_spin_splitting_meV": 0, "conduction_spin_splitting_coefficient_α_eV_Å": 0}, "ground_state": {"method": "r²SCAN", "program": "dft", "energy_above_hull_meV_per_atom": 0, "magnetic_order": "none"}, "notes_on_the_results": {"notes": ["Without the coupling, neither edge is a threefold level that lies clear of the other bands, so no split-off energy is given."]}, "run_times": {"this_property": ["r²SCAN+SOC single point with band energies (26 atoms, 48 k-points, with a search for the band edges over many further k-points): 19 s on 16 vCPUs (AMD EPYC)."]}}